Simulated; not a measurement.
{"formula": "Ba7PSe5", "space_group": "Cmcm", "property": "band gap", "method": {"name": "HSE06, without phonons or spin–orbit coupling", "program": "dft", "known_error": "In our tests HSE06 closed several narrow gaps, of up to 0.3 eV, and an optical one of 0.75 eV. A zero can also be false where the real crystal has a lower symmetry."}, "notes": ["The calculation keeps the crystal's symmetry, so it could miss a gap that needs orbitals or charges to order, or atoms to pair."], "values": {"band_gap_eV": 0.0}, "structure": {"cell": {"a": 4.597, "b": 15.449, "c": 26.958}, "sites": [["Ba", "4c", 0, 0.4346, 0.25], ["Ba", "8f", 0, 0.0878, 0.6086], ["Ba", "8f", 0, 0.1887, 0.1802], ["Ba", "8f", 0, 0.3634, 0.5366], ["P", "4c", 0, 0.7943, 0.25], ["Se", "4a", 0, 0, 0], ["Se", "8f", 0, 0.275, 0.0745], ["Se", "8f", 0, 0.4534, 0.6495]], "relaxed_in": "r²SCAN+rVV10", "starting_structure": "a calculated one from the Alexandria database"}, "ground_state": {"method": "r²SCAN+rVV10", "program": "dft", "energy_above_hull_meV_per_atom": 47, "band_gap_eV": 0.0, "magnetic_order": "none"}, "notes_on_the_results": {"notes": ["The remaining notes are on the crystal's structure and ground state.", "The ground state's Fermi level lies about 0.4 eV above a gap of about 1.5 eV, with 2 electrons between them for every 26 atoms."]}, "run_times": {"this_property": ["HSE06 single point with band energies (26 atoms, 12 k-points, bands at 9 k-points): 1.9 min on 32 vCPUs (Intel Xeon)."]}}